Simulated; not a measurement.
{"formula": "Sr2Cu(OH)6", "space_group": "P2_1/c", "property": "electronic permittivity and Born charges", "method": {"name": "HSE06 perturbation theory, with the ions held, on the structure from r²SCAN, in its magnetic order", "program": "dft", "known_error": "In our tests of HSE06 on 15 magnetic insulators, beside four in which it gave no value or didn't finish, the electronic permittivity was typically 6% from the measured one, and no crystal's mean error was much over 10%, except in two compounds of Eu, whose values were 20 and 51% too high, but no tested crystal was molecular or hydrogen-bonded."}, "notes": ["The indices and the reflectance, at normal incidence, hold well below the gap and above the vibrations, and the polarisability is by Clausius and Mossotti's relation. A single permittivity is a mean over directions, and the single index and the reflectance follow from the mean electronic permittivity. The principal indices are listed lowest first, and the birefringence is their spread.", "Tensors have x along a and y in the plane of a and b, and a Born tensor is that of the atom at its site's listed position, with a row for each direction of the field. An element's sites are numbered in the structure's order.", "The structure's stability wasn't tested in HSE06.", "The remaining notes are on the crystal's structure and ground state.", "r²SCAN can choose the wrong magnetic order, or give one to a crystal that really has none."], "caution": "The crystal's structure or ground state is in some doubt; see the notes after the results.", "values": {"electronic_permittivity": 2.93, "refractive_index": 1.71, "principal_refractive_indices": [1.696, 1.708, 1.73], "birefringence": 0.034, "reflectance_below_the_gap": 0.069, "electronic_polarisability_Å3_per_formula_unit": 13.3, "electronic_permittivity_tensor": [[2.89, 0, -0.03], [0, 2.92, 0], [-0.03, 0, 2.98]], "born_charges_e": [{"site": "Sr", "mean": 2.47, "tensor": [[2.43, 0.01, 0.01], [-0.11, 2.57, -0.09], [-0.02, -0.11, 2.41]]}, {"site": "Cu", "mean": 1.8, "tensor": [[1.56, -0.27, -0.11], [-0.28, 1.81, 0.01], [-0.11, -0.06, 2.03]]}, {"site": "O1", "mean": -1.6, "tensor": [[-1.48, -0.06, 0.04], [-0.09, -1.43, 0.02], [0.07, 0.09, -1.89]]}, {"site": "O2", "mean": -1.55, "tensor": [[-1.59, 0.11, -0.03], [0.1, -1.67, 0.09], [-0.12, 0.05, -1.38]]}, {"site": "O3", "mean": -1.71, "tensor": [[-1.83, -0.15, 0.09], [-0.08, -1.6, -0.14], [0.03, -0.14, -1.69]]}, {"site": "H1", "mean": 0.54, "tensor": [[0.45, 0.19, 0.2], [0.2, 0.58, 0.3], [0.25, 0.34, 0.59]]}, {"site": "H2", "mean": 0.5, "tensor": [[0.88, 0.04, -0.18], [0, 0.26, 0.05], [-0.11, 0.06, 0.36]]}, {"site": "H3", "mean": 0.44, "tensor": [[0.36, -0.03, -0.07], [0, 0.39, 0.07], [-0.04, 0.07, 0.58]]}]}, "structure": {"cell": {"a": 5.749, "b": 6.198, "c": 9.673, "beta": 124.34}, "sites": [["Sr", "4e", 0.2888, 0.076, 0.7486], ["Cu", "2a", 0, 0, 0], ["O", "4e", 0.1268, 0.0327, 0.2347], ["O", "4e", 0.1985, 0.7245, 0.0463], ["O", "4e", 0.4434, 0.2374, 0.0648], ["H", "4e", 0.2707, 0.5777, 0.7998], ["H", "4e", 0.2864, 0.7258, -0.0156], ["H", "4e", 0.3174, 0.1651, 0.4748]], "relaxed_in": "r²SCAN", "starting_structure": "a measured one from the Crystallography Open Database"}, "ground_state": {"method": "r²SCAN", "program": "dft", "energy_above_hull_meV_per_atom": 0, "magnetic_order": "antiferromagnetic", "kind_of_order_is_decided_in_this_method": false}, "notes_on_the_results": {"notes": ["The remaining notes are on the crystal's structure and ground state.", "The magnetic order is undecided, since the lowest states are too close to rank with confidence.", "The gap depends on the order: in r²SCAN and on the same k-points, another state, with a net moment of 1.0 μB per formula unit, has a gap that is 0.14 eV narrower.", "Without a U, the gap in r²SCAN of a compound with moments on an open d shell can be several times too narrow."]}, "run_times": {"this_property": ["HSE06 single point (30 atoms, 18 k-points, spin-polarised): 46 s on 16 vCPUs (AMD EPYC).", "HSE06 DFPT permittivity and Born charges with their ground state (30 atoms, 18 k-points, spin-polarised): 5.5 min on 32 vCPUs (AMD EPYC).", "Together these used 3.1 vCPU-hours."]}}